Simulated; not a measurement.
{"formula": "Y5Si0.75Ga2.25", "space_group": "P6_3/mcm", "property": "random alloy", "of": {"alloy": "Y5(Si1-xGax)3", "x": 0.75}, "method": {"name": "r²SCAN on a special quasirandom cell of 64 atoms, at 0 K and without the entropy of mixing", "program": "The DFT code, and icet 4.0 for the arrangement", "known_error": "We have no test on such alloys, and in our tests on eight alloys of two metals, the mixing energy missed the measured or fitted one by 17 meV per atom on average, and by 48 in Cu–Au."}, "notes": ["The distances are means over each shared site's 7 nearest atoms.", "The formation energy is relative to hcp Y (ferromagnetic in r²SCAN, unlike the real metal; the moments lower that metal by about 40 meV per Y atom), α-Ga and diamond Si."], "values": {"mixing_energy_meV_per_atom": -11.5, "interaction_parameter_eV_per_shared_site": -0.164, "formation_energy_eV_per_atom": -0.645, "net_spin_moment_μB_per_atom": 0.02, "density_g_per_cm3": 4.98, "volume_Å3_per_atom": 25.94, "volume_above_vegards_law_percent": -0.5, "mean_nearest_neighbour_distances_Å": {"Y–Si": 3.05, "Y–Ga": 3.07}}, "structure": {"cell": {"a": 8.529, "c": 6.589}, "sites": [["Y", "4d", "1/3", "2/3", 0], ["Y", "6g", 0.2434, 0, 0.25], [{"Si": 0.25, "Ga": 0.75}, "6g", 0.5987, 0, 0.25]], "relaxed_in": "r²SCAN", "starting_structure": "one between the relaxed Y5Si3 and Y5Ga3, both begun in the structure of Y5Si3, which is a calculated one from the Materials Project"}, "ground_state": {"method": "r²SCAN", "program": "dft", "energy_above_hull_meV_per_atom": 12}, "notes_on_the_results": {"notes": ["By a learned potential, Y5Ga3 would distort in this structure and gain 19 meV per atom. Its energy and volume leave that out, while the alloy's cell was free to distort, so the mixing energy may be too low, and the departure from Vegard's law may be the distortion's.", "Among measured and predicted phases the hull is of Y12Ga7Si (I4/mcm), Y5Si3 (P6_3/mcm) and Y, and lies 24 meV per atom below the end members in this structure, from which the mixing energy is taken.", "The mixing energy takes the end members on the cell's own k-points, and would be −11.5 meV per atom with them on their usual meshes. In our tests on small cells of metals, the k-points left errors of up to 4 meV per atom in the mixing energy.", "The cell's spins were started in the ferromagnetic order that was found for Y5Ga3. No other start was tried, so a lower state may exist, and a real alloy's spins may be disordered. The mixing energy is taken from each end member's own lowest state, which for Y5Si3 has no moments.", "The structure is the supercell's average, in Y5Si3's symmetry, and the atoms lie up to 0.45 Å from its sites. A learned potential took the relaxation's first steps, and DFT finished it."]}, "run_times": {"this_property": ["r²SCAN single point, 11 runs: from 14 s (16 atoms, 288 k-points) to 2.8 min (32 atoms, 75 k-points, spin-polarised, light settings) on 4 vCPUs, summing to 9.2 min.", "r²SCAN relaxation (16 atoms, 150 k-points, 4 steps): 59 s on 4 vCPUs (AMD EPYC 7R43).", "r²SCAN single point with band energies (16 atoms, 150 k-points, bands at 78 k-points): 3 s on one H100 GPU.", "The learned potential PET-MAD, first guess at the structure, which DFT may not use (16 atoms): 13 s on 4 vCPUs (Intel Xeon).", "r²SCAN single point, 5 runs (16 atoms): from 11 s (96 k-points, light settings) to 38 s (96 k-points, spin-polarised, light settings) on 4 vCPUs (AMD EPYC), summing to 2.3 min.", "r²SCAN single point, 9 runs: from 18 s (16 atoms, 96 k-points, spin-polarised, light settings) to 25 min (64 atoms, 72 k-points, spin-polarised) on 16 vCPUs (AMD EPYC), summing to 32 min.", "r²SCAN relaxation, 3 runs: from 21 s (16 atoms, 288 k-points, 5 steps) to 9.4 min (64 atoms, 32 k-points, spin-polarised, 2 steps) on 16 vCPUs (AMD EPYC), summing to 10 min.", "r²SCAN single point with band energies (16 atoms, 288 k-points, bands at 68 k-points, spin-polarised): 42 s on 16 vCPUs (AMD EPYC).", "The learned potential PET-OMat, relaxations of the shaken end members, with the choice of their supercell (64 atoms): 33 s on 4 vCPUs (Intel Xeon).", "icet and the learned potential PET-OMat, search for a special quasirandom structure, and its relaxation to start DFT from (64 atoms): 53 s on 4 vCPUs (Intel Xeon).", "r²SCAN relaxation, unconverged (64 atoms, 32 k-points, spin-polarised, 6 steps): 41 min on 16 vCPUs (AMD EPYC).", "Together these used 23 vCPU-hours and 3 s of an H100.", "Its runs, timed or not, include those on its pure end members."]}}